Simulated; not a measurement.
{"material": "amorphous SiO₂/largely crystalline HfO₂ with an oxide layer of 50% Sm and 50% V", "family": "dipole layers between amorphous silica and largely crystalline hafnia", "design": {"dopant": "Sm", "codopant": "V", "share": 50}, "added_cations_1e14_per_cm2": {"Sm": 3.63, "V": 3.63}, "method": "Learned potentials made this structure. NEP89 quenched the two films, and PET-MAD relaxed them, and then, with every mass set to 25 u, melted the middle of the stack at 5000 K, held it at 3200 K for 4.5 ps, cooled it to 1400 K in 9 ps and then to 100 K, and relaxed it. r²SCAN in our DFT code at 500 eV (PAW, Γ point, dipole correction) then relaxed it for up to 12 steps, towards 0.12 eV/Å. Atoms tagged 0 stayed where the potentials put them, and those tagged 2 moved as one body. The undoped stacks' and crystalline oxides' values were calculated beforehand in our DFT code, with the same PAW files. A threshold shift is the vacuum step of a blank, which is the same stack with a layer of HfO₂, less this stack's. The learned potential is poor for open 4f shells, so it melted Y in place of Sm, and only the DFT relaxation tells the two apart. There Sm is trivalent, with its 4f electrons held in the core, so their levels are left out of the gap.", "check_against_measurements": "This method missed its check: for six elements, differences between mean shifts were 0.32 V off, where 0.25 was allowed and predicting no change gives 0.44. That supports a large change's direction, and not its size. The other quantities are unchecked. No measured shift was compared for Sm. No measured shift was compared for V.", "limits": "There is no silicon channel, gate metal or fixed charge, and the layer was put at the interface by hand. The potentials have no explicit long-range electrostatics. PET-MAD's energies favour large dipoles more than r²SCAN's do, so it probably exaggerates differences between layers. The slab's free faces can set its gap. The melt's height is fixed by an assumed volume for each oxide, which the added thickness mostly repeats.", "note": "This is one small glass. Its step scatters from glass to glass by 0.6 to 1.2 V, depending on the layer, so only the mean of many is a prediction. A state's shares are as our DFT code divides it among the atoms, and another division would give other shares.", "caution": "Some of these results are doubtful; see the notes after them.", "zero_of_the_shifts": "The blank only adds HfO₂ to HfO₂, which should shift nothing, yet its vacuum step lies 0.26 ± 0.05 V from that of the stack with no layer, for an unknown cause. So the zero of these shifts is unsure by about that much, and those from the blank were mostly more negative than the measured ones. This layer's mean shift is negative from the blank and positive from the stack with no layer, so the calculation doesn't show which way it moves a threshold.", "threshold_shift_of_all_cells_V": {"mean": -0.241, "standard_error": 0.066, "cells": 127, "mean_from_the_stack_with_no_layer": 0.026}, "r2SCAN": {"vacuum_step_hafnia_less_silica_eV": -1.437, "slab_gap_eV": 1.736, "highest_filled_state_shares": {"O": 0.94, "Si": 0.0, "Hf": 0.04, "Sm": 0.02, "V": 0.0}, "lowest_empty_state_shares": {"O": 0.24, "Si": 0.0, "Hf": 0.03, "Sm": 0.0, "V": 0.73}, "threshold_shift_V": -0.393, "largest_force_left_eV_per_angstrom": 0.08, "dopants": {"Sm": {"effective_coordination_number": 5.48, "oxygen_bond_angstrom": 2.328, "share_of_its_oxygens_on_Si": 0.33, "share_of_its_oxygens_on_Hf": 0.57}, "V": {"effective_coordination_number": 4.13, "oxygen_bond_angstrom": 1.733, "share_of_its_oxygens_on_Si": 0.19, "share_of_its_oxygens_on_Hf": 0.56}}, "Si_O_Si_bridges": 43, "oxygens_on_one_Si": 10, "O_O_bonds": 0}, "structure_from_the_learned_potentials": {"cell_angstrom": [10.5, 10.5, 30.0], "elements": "O O Si O O Si O O O O Si Si O Si O O Si Si Si O Si O O O Si Si O O O O Si Si O O O O Si O O O O O Si O Si Si O Si O O O O Si O O O O O O O O Si O Si Si Si O O Si O O O O O Hf O O O O O O Hf Hf Hf Hf O Hf Hf O O O O O O O Hf O Hf O O O O O O Hf O Hf Hf O O Hf O Hf O O O O O Hf Hf Hf O O Hf O O O Hf O O O Hf Hf O O Hf O O O O Hf Hf O O O O Sm V O O O O Sm O O O O V O V Sm V Sm O O O O O", "tags": "100111001101111001110010100101000110100000010100001100010110011111110101211221212111122111112222212112211222112221221111111122221112212212112222111111111111111111111111", "positions_angstrom": [[8.964, 6.919, 11.883], [4.109, 6.675, 7.589], [1.584, 4.051, 8.113], [8.818, 9.568, 12.267], [6.678, 5.603, 11.623], [1.435, 2.502, 12.54], [2.352, 7.379, 5.836], [8.678, 5.124, 7.73], [2.618, 3.563, 12.163], [8.797, 3.54, 9.815], [1.629, 8.667, 6.557], [8.042, 5.671, 12.577], [1.078, 6.015, 14.29], [1.493, 9.314, 9.568], [6.482, 10.459, 15.708], [1.655, 8.47, 8.183], [7.398, 9.168, 8.646], [1.674, 6.915, 13.028], [7.908, 0.141, 11.385], [5.07, 2.344, 12.975], [3.836, 0.393, 6.414], [2.869, 3.189, 7.644], [1.769, 6.025, 11.698], [0.127, 3.354, 7.948], [2.608, 4.769, 11.064], [7.943, 5.652, 6.366], [7.91, 9.407, 5.546], [0.207, 8.769, 10.446], [6.96, 10.434, 7.725], [3.067, 9.386, 10.153], [5.672, 6.67, 8.009], [6.789, 10.482, 6.104], [5.194, 10.15, 5.864], [1.6, 0.464, 9.262], [2.96, 7.716, 13.493], [5.534, 3.272, 6.771], [9.794, 8.329, 11.791], [0.074, 8.82, 6.069], [6.182, 8.06, 8.705], [6.534, 6.389, 6.678], [7.602, 4.289, 5.493], [2.514, 9.981, 6.162], [3.943, 3.288, 6.415], [4.068, 1.357, 10.56], [9.007, 8.393, 6.271], [5.107, 9.671, 15.785], [3.984, 0.674, 8.02], [2.973, 6.073, 6.583], [8.116, 2.613, 7.396], [3.692, 1.853, 5.66], [8.729, 4.196, 12.32], [1.875, 4.368, 9.689], [9.042, 3.619, 8.244], [3.614, 4.779, 5.761], [7.008, 1.477, 5.46], [4.155, 5.193, 10.871], [8.846, 6.849, 5.718], [0.872, 2.919, 14.055], [0.301, 2.888, 11.459], [8.65, 8.45, 7.87], [5.913, 5.393, 8.977], [3.271, 0.433, 9.496], [8.659, 1.554, 11.486], [9.22, 3.057, 11.292], [5.346, 1.888, 11.447], [5.71, 4.853, 10.534], [5.192, 8.056, 15.384], [5.92, 3.217, 10.647], [7.038, 2.917, 6.23], [7.894, 9.775, 10.018], [1.665, 5.462, 7.334], [3.856, 10.324, 14.986], [0.418, 6.048, 24.534], [8.433, 5.509, 18.482], [2.278, 4.342, 20.47], [8.058, 7.789, 22.525], [5.337, 0.794, 22.72], [1.368, 6.146, 20.586], [8.102, 2.537, 24.479], [4.045, 9.675, 20.712], [0.412, 2.548, 24.539], [5.368, 9.372, 19.145], [2.579, 7.772, 20.383], [10.355, 6.239, 19.027], [5.158, 5.99, 19.203], [0.41, 9.55, 24.54], [6.81, 4.288, 24.106], [7.791, 7.61, 20.394], [1.511, 9.577, 20.738], [6.792, 9.436, 20.685], [9.195, 8.006, 18.992], [6.117, 4.045, 18.789], [8.058, 4.286, 22.521], [8.102, 9.534, 24.485], [5.337, 4.293, 22.716], [1.56, 7.799, 24.111], [0.087, 0.796, 22.723], [2.632, 0.79, 20.408], [2.808, 7.805, 22.524], [3.932, 2.62, 20.957], [1.428, 2.431, 20.515], [8.058, 0.785, 22.527], [5.337, 7.797, 22.718], [9.156, 2.515, 20.726], [5.113, 3.277, 14.705], [0.085, 7.798, 22.724], [4.222, 2.544, 23.006], [6.808, 7.789, 24.109], [4.094, 1.448, 18.852], [1.094, 8.335, 15.705], [1.558, 0.798, 24.114], [8.107, 6.033, 24.48], [9.473, 2.543, 23.008], [6.632, 0.478, 18.694], [5.661, 2.542, 24.534], [2.853, 9.55, 24.484], [0.624, 4.317, 19.094], [6.47, 2.427, 20.493], [7.902, 4.208, 20.025], [0.058, 9.513, 19.312], [10.464, 2.382, 18.932], [10.484, 6.088, 16.855], [6.42, 7.687, 18.857], [7.874, 0.675, 20.342], [2.808, 4.296, 22.52], [2.858, 6.048, 24.475], [2.856, 2.552, 24.482], [9.475, 6.042, 23.007], [6.626, 5.847, 20.576], [0.814, 2.584, 16.974], [3.905, 6.039, 20.886], [9.471, 9.545, 23.011], [6.807, 0.788, 24.111], [9.314, 9.683, 20.914], [5.664, 6.042, 24.53], [4.225, 6.045, 23.002], [9.205, 5.974, 20.821], [0.087, 4.293, 22.722], [8.613, 3.026, 18.26], [3.765, 4.239, 19.09], [1.563, 4.296, 24.109], [4.221, 9.546, 23.009], [5.66, 9.542, 24.537], [2.808, 0.802, 22.527], [1.229, 0.514, 15.418], [1.199, 7.877, 18.786], [2.144, 9.751, 13.788], [4.566, 6.471, 15.732], [1.841, 0.968, 12.566], [7.86, 5.775, 14.19], [6.353, 0.585, 11.59], [1.438, 0.592, 18.676], [7.603, 1.393, 16.912], [6.776, 3.238, 15.804], [0.546, 8.157, 12.857], [3.965, 7.676, 18.955], [5.624, 5.89, 16.943], [5.001, 2.797, 19.543], [4.718, 5.281, 14.53], [0.357, 1.979, 15.437], [7.818, 5.083, 16.373], [1.236, 6.73, 15.881], [2.943, 0.95, 16.862], [9.237, 1.649, 15.438], [4.496, 9.799, 17.316], [2.963, 6.405, 16.392], [9.298, 0.562, 18.722], [3.838, 2.608, 15.915]]}, "structure_after_r2SCAN": {"cell_angstrom": [10.5, 10.5, 30.0], "elements": "O O Si O O Si O O O O Si Si O Si O O Si Si Si O Si O O O Si Si O O O O Si Si O O O O Si O O O O O Si O Si Si O Si O O O O Si O O O O O O O O Si O Si Si Si O O Si O O O O O Hf O O O O O O Hf Hf Hf Hf O Hf Hf O O O O O O O Hf O Hf O O O O O O Hf O Hf Hf O O Hf O Hf O O O O O Hf Hf Hf O O Hf O O O Hf O O O Hf Hf O O Hf O O O O Hf Hf O O O O Sm V O O O O Sm O O O O V O V Sm V Sm O O O O O", "tags": "100111001101111001110010100101000110100000010100001100010110011111110101211221212111122111112222212112211222112221221111111122221112212212112222111111111111111111111111", "positions_angstrom": [[8.948, 6.943, 11.714], [4.109, 6.675, 7.589], [1.584, 4.051, 8.113], [8.828, 9.583, 12.247], [6.685, 5.604, 11.581], [1.432, 2.585, 12.338], [2.352, 7.379, 5.836], [8.678, 5.124, 7.73], [2.672, 3.599, 12.06], [8.708, 3.535, 9.792], [1.629, 8.667, 6.557], [8.067, 5.717, 12.474], [1.013, 6.039, 14.199], [1.471, 9.358, 9.529], [6.49, 10.58, 15.383], [1.655, 8.47, 8.183], [7.398, 9.168, 8.646], [1.653, 6.913, 12.946], [7.934, 0.17, 11.369], [5.064, 2.39, 12.893], [3.836, 0.393, 6.414], [2.869, 3.189, 7.644], [1.759, 6.046, 11.609], [0.127, 3.354, 7.948], [2.651, 4.83, 11.002], [7.943, 5.652, 6.366], [7.91, 9.407, 5.546], [0.17, 8.838, 10.373], [6.96, 10.434, 7.725], [3.02, 9.422, 10.174], [5.672, 6.67, 8.009], [6.789, 10.482, 6.104], [5.194, 10.15, 5.864], [1.598, 0.494, 9.2], [2.937, 7.685, 13.454], [5.534, 3.272, 6.771], [9.77, 8.349, 11.695], [0.074, 8.82, 6.069], [6.182, 8.06, 8.705], [6.534, 6.389, 6.678], [7.602, 4.289, 5.493], [2.514, 9.981, 6.162], [3.943, 3.288, 6.415], [4.075, 1.365, 10.527], [9.007, 8.393, 6.271], [5.09, 9.862, 15.525], [3.984, 0.674, 8.02], [2.973, 6.073, 6.583], [8.116, 2.613, 7.396], [3.692, 1.853, 5.66], [8.754, 4.231, 12.28], [1.921, 4.4, 9.652], [9.042, 3.619, 8.244], [3.614, 4.779, 5.761], [7.008, 1.477, 5.46], [4.186, 5.276, 10.863], [8.846, 6.849, 5.718], [0.868, 3.062, 13.82], [0.31, 2.998, 11.261], [8.65, 8.45, 7.87], [5.913, 5.393, 8.977], [3.257, 0.451, 9.48], [8.716, 1.569, 11.502], [9.215, 3.088, 11.245], [5.358, 1.908, 11.388], [5.716, 4.866, 10.508], [5.124, 8.252, 15.143], [5.908, 3.236, 10.588], [7.038, 2.917, 6.23], [7.908, 9.789, 10.009], [1.665, 5.462, 7.334], [3.833, 10.534, 14.749], [0.333, 6.366, 24.291], [8.329, 5.906, 18.393], [2.218, 4.659, 20.232], [7.973, 8.107, 22.282], [5.252, 1.112, 22.478], [1.294, 6.469, 20.372], [8.017, 2.856, 24.237], [3.954, 9.99, 20.476], [0.327, 2.866, 24.296], [5.302, 9.652, 18.939], [2.502, 8.097, 20.15], [10.302, 6.565, 18.845], [5.08, 6.289, 18.96], [0.326, 9.869, 24.298], [6.725, 4.607, 23.864], [7.71, 7.874, 20.138], [1.427, 9.9, 20.514], [6.731, 9.707, 20.448], [9.137, 8.337, 18.783], [6.073, 4.358, 18.566], [7.973, 4.605, 22.279], [8.017, 9.852, 24.243], [5.252, 4.612, 22.474], [1.475, 8.117, 23.869], [0.002, 1.114, 22.48], [2.546, 1.116, 20.182], [2.723, 8.123, 22.282], [3.84, 2.948, 20.714], [1.341, 2.753, 20.281], [7.973, 1.104, 22.284], [5.252, 8.115, 22.476], [9.059, 2.843, 20.458], [5.031, 3.513, 14.491], [0.0, 8.117, 22.482], [4.137, 2.862, 22.763], [6.723, 8.107, 23.867], [4.038, 1.734, 18.636], [1.023, 8.46, 15.481], [1.473, 1.117, 23.872], [8.022, 6.351, 24.237], [9.388, 2.861, 22.766], [6.531, 0.795, 18.518], [5.576, 2.86, 24.291], [2.768, 9.868, 24.242], [0.592, 4.642, 18.853], [6.378, 2.736, 20.283], [7.81, 4.538, 19.85], [-0.016, 9.852, 19.088], [10.391, 2.728, 18.685], [10.417, 6.292, 16.717], [6.347, 7.971, 18.607], [7.796, 0.973, 20.122], [2.724, 4.615, 22.278], [2.774, 6.367, 24.232], [2.771, 2.87, 24.24], [9.39, 6.361, 22.765], [6.518, 6.155, 20.379], [0.687, 2.836, 16.702], [3.811, 6.333, 20.631], [9.386, 9.864, 22.769], [6.722, 1.107, 23.869], [9.252, 10.041, 20.677], [5.58, 6.36, 24.288], [4.14, 6.364, 22.76], [9.14, 6.287, 20.631], [0.002, 4.612, 22.48], [8.593, 3.441, 17.936], [3.71, 4.521, 18.833], [1.478, 4.614, 23.867], [4.136, 9.864, 22.767], [5.575, 9.86, 24.295], [2.723, 1.121, 22.285], [1.089, 0.675, 15.206], [1.129, 8.205, 18.562], [2.092, 9.817, 13.591], [4.484, 6.677, 15.491], [1.775, 1.046, 12.311], [7.894, 5.909, 14.058], [6.383, 0.629, 11.547], [1.345, 0.918, 18.464], [7.552, 1.568, 16.647], [6.63, 3.409, 15.622], [0.527, 8.131, 12.732], [3.891, 7.988, 18.73], [5.521, 6.134, 16.722], [4.938, 3.1, 19.311], [4.664, 5.508, 14.276], [0.268, 2.172, 15.178], [7.86, 5.206, 16.271], [1.19, 6.868, 15.732], [2.883, 1.191, 16.624], [9.144, 1.929, 15.059], [4.532, 10.043, 17.066], [2.907, 6.581, 16.246], [9.202, 0.903, 18.478], [3.698, 2.927, 15.668]]}, "notes_on_the_results": {"known_limit": "Where our DFT code holds a lanthanide's 4f shell in the core, it uses pslibrary's PAW files with an added f projector. That projector was set by agreement with VASP, so a repeat in VASP isn't wholly independent. "}, "run_times": ["melt and quench of 2 cells with the learned potential PET-MAD, 64 runs (168 atoms): 2,203 to 5,305 s each on 4 vCPUs (AMD EPYC, Intel Xeon).", "r²SCAN relaxation in our DFT code, 128 runs (168 atoms): 153 to 782 s each on 16 vCPUs (AMD EPYC, Intel Xeon).", "HSE06 single point in our DFT code, 4 runs (168 atoms): 536 to 917 s each on 16 vCPUs (AMD EPYC)."]}